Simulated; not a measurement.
{"formula": "Ce7IrBr12", "space_group": "R-3", "property": "a calculation that gave no result", "of": {"calculation": "the spins' linear response", "settings": {"transition": "Curie", "functional": "r2SCAN"}}, "method": {"name": "the spins' linear response, for the crystal as relaxed in r²SCAN+U (U = 1 eV on Ce)", "program": "dft"}, "notes": ["The remaining notes are on the crystal's structure and ground state.", "r²SCAN+U can choose the wrong magnetic order, or give one to a crystal that really has none."], "caution": "The crystal's structure or ground state is in some doubt; see the notes after the results.", "structure": {"cell": {"a": 15.318, "c": 11.007}, "sites": [["Ce", "3a", 0, 0, 0], ["Ce", "18f", 0.039, 0.1666, 0.3539], ["Ir", "3b", 0, 0, 0.5], ["Br", "18f", 0.0213, 0.5843, 0.1552], ["Br", "18f", 0.0422, 0.1715, 0.831]], "relaxed_in": "r²SCAN+U (U = 1 eV on Ce)", "starting_structure": "a calculated one from the Alexandria database"}, "ground_state": {"method": "r²SCAN+U", "program": "dft", "energy_above_hull_meV_per_atom": 6, "magnetic_order": "ferrimagnetic", "kind_of_order_is_decided_in_this_method": false}, "notes_on_the_results": {"notes": ["The calculation in r²SCAN gave no ordering temperature. The response leaves out the U with which the crystal was relaxed. The order doesn't hold on the finer mesh, since some of its spins turn over, so there are no values.", "The remaining notes are on the crystal's structure and ground state.", "The magnetic order is undecided, since the lowest states are too close to rank with confidence.", "In its magnetic order, a distortion strains the crystal by up to 0.6% and shifts atoms by up to 0.04 Å, which is averaged out in the structure that is given.", "The crystal comes out as a metal with its U, which suits insulators: a U favours moments, and an order of charges or orbitals that would open a gap can be missed."]}, "run_times": {"this_calculation": ["r²SCAN single point (20 atoms, 3×3×3 k-mesh, spin-polarised, light settings): 23 min on 16 vCPUs (Intel Xeon).", "r²SCAN single point with exchange couplings (20 atoms, 150 k-points, spin-polarised): 2.2 h on 32 vCPUs (Intel Xeon).", "Together these used 75 vCPU-hours."]}}